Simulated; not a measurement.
{"formula": "Sr3SbP", "space_group": "P2_1/c", "property": "band gap under pressure", "method": {"name": "r²SCAN+rVV10, from cells of slightly less and more volume with the shape and atoms relaxed, at 0 K", "program": "dft", "known_error": "In our tests of r²SCAN on nine mostly stiff crystals without moments, the gap's dE/d ln V was on average 1.0 eV from the measured one and its dE/dP 7 meV per GPa, though a soft crystal's error per GPa can be many times that."}, "notes": ["The slopes leave out spin–orbit coupling, which can change them.", "The remaining notes are on the crystal's structure and ground state.", "Without spin–orbit coupling, a narrow gap in r²SCAN+rVV10 of a compound of Sb, Te, Hg or Tl can be too wide as well as too narrow."], "caution": "The crystal's structure or ground state is in some doubt; see the notes after the results.", "values": {"gap_slope_with_pressure_meV_per_GPa": 32.4, "gap_slope_with_log_volume_eV": -1.1, "least_direct_gap_slope_with_log_volume_eV": -1.15, "hydrostatic_bulk_modulus_GPa": 33.9}, "structure": {"cell": {"a": 9.192, "b": 8.461, "c": 8.864, "beta": 99.17}, "sites": [["Sr", "4e", 0.0508, -0.0024, 0.2191], ["Sr", "4e", 0.262, 0.6136, 0.081], ["Sr", "4e", 0.3689, 0.2051, 0.9814], ["Sb", "4e", 0.4115, 0.5655, 0.7637], ["P", "4e", 0.0586, 0.218, 0.5105]], "relaxed_in": "r²SCAN+rVV10", "starting_structure": "a calculated one from the Alexandria database"}, "ground_state": {"method": "r²SCAN+rVV10", "program": "dft", "energy_above_hull_meV_per_atom": 43, "band_gap_eV": 1.06, "band_gap_with_spin_orbit_eV": 1.06, "magnetic_order": "none"}, "notes_on_the_results": {"notes": ["With 2% less and more volume (steps of 0.02 in ln V), and the shape and atoms relaxed, the pressure changes by +0.70 and −0.65 GPa, which is a bulk modulus of 33.9 GPa. Each 1% of volume changes a by 0.23%, b by 0.28% and c by 0.44%, and the angles too.", "The r²SCAN+rVV10 gap changes by +22 meV when squeezed and by −22 meV when stretched, so dE/d ln V is −1.10 eV and dE/dP is 32.4 meV per GPa.", "The least direct gap changes by +23 meV when squeezed and by −23 meV when stretched, so its dE/d ln V is −1.15 eV and its dE/dP is 33.9 meV per GPa.", "The remaining notes are on the crystal's structure and ground state.", "The crystal lies 43 meV per atom above another structure of this formula, one built by analogy with a form of Ca₃SbP, in space group Pnma."]}, "run_times": {"this_property": ["r²SCAN+rVV10 relaxation in a fixed cell, 7 runs (20 atoms, 60 k-points): from 14 s (1 step) to 35 s (4 steps) on 16 vCPUs (AMD EPYC), summing to 3.1 min.", "r²SCAN+rVV10 single point with band energies, 3 runs (20 atoms, 3×3×3 k-mesh, bands at 45 k-points): 15 to 20 s each on 16 vCPUs (AMD EPYC), summing to 54 s.", "Together these used 65 vCPU-minutes."]}}